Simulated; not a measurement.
{"formula": "ScNi2In", "space_group": "Pmma", "property": "orbital make-up of the electronic states", "method": {"name": "r²SCAN, with Löwdin's projections of the states", "program": "our DFT code", "known_error": "In our tests on 61 crystals, our DFT code and VASP agreed within 0.05 eV on a centre and 1 point on a share nine times in ten, but another choice of orbitals often changes a share by 10 to 60% of itself, and typically moves a centre by 0.1 eV, or by 0.3 for an early metal's d and 0.7 for a metal's p."}, "notes": ["Our DFT code projects the states on free atoms' orbitals, made orthogonal by Löwdin's method, and our own script averages over energy, so counts and shares are approximate.", "A shell's centre is the mean energy of the middle 80% of its filled states, over all its element's atoms, and its marks are the means around their 10% and 90% points. Its count includes its share of the bonds, so a formally empty shell has one too.", "Energies are from the Fermi level, and states are counted down to −12 eV, or −17 for Sc 3d, In 5s and In 5p. A shell may have gaps between its marks, so its centre is a mean and needn't be a level. Weight in a distant band can pull a mark far out, and the centre too.", "Densities of states are of both spins, and are converged to about 5%, except beside narrow peaks and in dips. Those at the Fermi level are averaged over about 0.1 eV, so beside a steep edge they take in its tail.", "The rest of the states lies in shells that aren't named, such as most elements' outer s, or in no orbital, as between the atoms. Most metals' empty p shells aren't projected on, so their neighbours' counts and shares take in part of that weight.", "The d shell of Sc is wide enough to take in part of the neighbours' states, so its weight in the filled states and at the Fermi level can be too high.", "These states are calculated without spin–orbit coupling, which would split In 5p."], "caution": "The crystal's structure or ground state is in some doubt; see the notes after the results.", "structure": {"cell": {"a": 4.871, "b": 3.923, "c": 6.757}, "sites": [["Sc", "2e", 0.25, 0, 0.2583], ["Ni", "2b", 0, 0.5, 0], ["Ni", "2e", 0.25, 0, 0.8883], ["In", "2f", 0.25, 0.5, 0.6369]], "relaxed_in": "r²SCAN", "starting_structure": "a calculated one from the Alexandria database"}, "values": {"filled_shells": {"Sc 3d": {"electrons_per_atom": 1.9, "centre_eV": -2.16, "lower_mark_eV": -4.9, "upper_mark_eV": -0.3}, "Ni 3d": {"electrons_per_atom": 8.9, "centre_eV": -1.94, "lower_mark_eV": -3.4, "upper_mark_eV": -0.7}, "In 5s": {"electrons_per_atom": 1.2, "centre_eV": -6.23, "lower_mark_eV": -8.3, "upper_mark_eV": -2.5}, "In 5p": {"electrons_per_atom": 2.5, "centre_eV": -3.0, "lower_mark_eV": -6.4, "upper_mark_eV": -0.7}}, "states_at_the_fermi_level_per_eV_per_atom": 0.76, "mean_states_per_eV_per_atom_in_ranges_from_the_fermi_level": {"−1.5 to 0 eV": 1.42, "−0.3 to 0 eV": 0.83, "0 to 0.3 eV": 0.56, "0 to 1.5 eV": 0.61}, "shares_at_the_fermi_level_percent": {"Ni 3d": 51, "Sc 3d": 20, "In 5p": 14, "In 5s": 2, "the rest": 13}, "states_at_the_fermi_level_per_eV_per_atom_of_its_element": {"Sc 3d": 0.62, "Ni 3d": 0.78, "In 5s": 0.049, "In 5p": 0.43}}, "ground_state": {"method": "r²SCAN", "program": "our DFT code", "energy_above_hull_meV_per_atom": 19, "magnetic_order": "none"}, "notes_on_the_results": {"notes": ["Within 1.5 eV of the Fermi level the density of states, per eV and atom and averaged over about 0.1 eV, is highest (2.34) at −0.90 eV. It stays above half of that from −2.93 to −0.68 eV, which reaches beyond those 1.5 eV. Within 1.5 eV of the Fermi level it is lowest (0.34) at +0.75 eV.", "The remaining notes are on the crystal's structure and ground state.", "Another structure of this formula, one from the Materials Project in space group Fm-3m, lies 12 meV per atom below the crystal."]}, "run_times": {"this_property": ["Our DFT code, r²SCAN single point with density of states (8 atoms, 378 k-points, 2,380-point k-mesh for the density of states): 38 s on 16 vCPUs (Intel Xeon)."]}}